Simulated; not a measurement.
{"formula": "Mo2C", "space_group": "Pbcn", "property": "relaxed structure and ground state", "method": {"name": "PBEsol", "program": "VASP 6.6.1", "in_general": "The crystal is relaxed with density functional theory in VASP, a plane-wave PAW code, using PBEsol, a GGA functional, with spin. DFT starts from a learned potential's guess (PET-MAD or PET-OMat) where that lies near the starting structure, and from the starting structure too where the guess goes far. A few collinear magnetic orders are tried wherever a moment survives, and the relaxation keeps the starting symmetry unless such an order lowers it. All this is at 0 K, for perfectly ordered crystals, without zero-point energy, spin–orbit coupling, a Hubbard U or long-range dispersion forces. VASP gives the energies, forces and stresses, and our own optimiser moves the atoms and the cell, with the stress corrected for the finite cutoff."}, "structure": {"cell": {"a": 4.703, "b": 6.01, "c": 5.181}, "sites": [["Mo", "8d", 0.2455, 0.1222, 0.0797], ["C", "4c", 0, 0.377, 0.25]], "relaxed_in": "PBEsol", "starting_structure": "a calculated one from the Materials Project", "before_relaxation": {"space_group": "Pbcn", "cell": {"a": 4.729, "b": 6.053, "c": 5.21}, "sites": [["Mo", "8d", 0.2455, 0.122, 0.0795], ["C", "4c", 0, 0.3775, 0.25]]}}, "values": {"volume_Å3_per_atom": 12.2, "density_g_per_cm3": 9.25, "formation_energy_eV_per_atom": -0.195, "band_gap_eV": 0.0, "magnetic_order": "none"}, "notes_on_the_results": {"notes": ["Relaxed Mo₂C: space group Pbcn, 12 atoms in the primitive cell, 12.20 Å³ per atom, 9.25 g/cm³", "Neighbours: Mo has 3 C (2 at 2.09 and 1 at 2.11 Å) and 12 Mo at 2.86 to 3.01 Å. C has 6 Mo (4 at 2.09 and 2 at 2.11 Å) [CMo₆ octahedron].", "Formation energy: −0.195 eV per atom, from bcc Mo (space group Im-3m) and graphite (space group P6_3/mmc).", "Magnetism: no moments. No lower state came from starting with parallel spins.", "Band gap (PBEsol): none, so it is a metal. The density of states at the Fermi level, averaged over about 0.1 eV, is 0.55 per eV per atom."]}, "run_times": {"this_calculation": ["VASP, PBEsol single point, 4 runs (12 atoms): from 42 s (160 k-points, light settings) to 2.1 min (336 k-points) on 16 vCPUs, summing to 5.3 min.", "The learned potential PET-OMat, finite-difference Hessian to precondition DFT's relaxation, 2 runs (12 atoms): 10 to 11 s each on 4 vCPUs (Intel Xeon).", "VASP, PBEsol relaxation, 2 runs (12 atoms): 3.1 min (150 k-points, 4 steps) and 3.4 min (336 k-points, 3 steps) on 16 vCPUs (AMD EPYC).", "VASP, PBEsol single point with band energies (12 atoms, 300 k-points, bands at 170 k-points): 2.7 min on 16 vCPUs (Intel Xeon).", "Together these used 3.9 vCPU-hours."]}}